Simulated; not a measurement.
{"series": "Core levels of the products of the adsorption of the hydrides of Si, P, S and Cl on Ir(111), with a quarter layer of O in fcc hollows (2×2)", "what_changes": "the element", "about": "These values are gathered from the members' own records, and the series may have further members that aren't given here. A pair of members is compared in the methods that have both. The methods disagree on it if two put it in opposite orders, each by more than any stated margin, and it's otherwise too close to tell if one is within that margin. Signs are counted likewise. A percentage is null where the mean size is within the margin. Agreement between methods doesn't show that they're right.", "quantities": [{"quantity": "shift of the named atom's line from the free molecule's, in eV", "methods_and_checks": ["Plane-wave PAW DFT in VASP 6.6.1, as the difference of total energies with and without a core hole, corrected on a surface for the hole's periodic images. Each functional takes the same structure, which r²SCAN+rVV10 in our DFT code relaxed, mostly from a learned potential's proposal. Each element's binding energies are tied to one measured line, so the functionals' agreement on their size shows little, and it's their changes between members that test them. The runs have a frozen core, and on our test molecules r²SCAN's 2p shifts of Al, Si, P and S were on average 6 to 7% larger than all-electron PySCF's, by up to 0.6 eV, and some metals' were off by as large a share or more. A small shift whose initial- and final-state parts nearly cancel can be off by a larger one. A member with unlike atoms of an element gives the sort that its note names. Unless the quantity names an element, that atom can be of another element from one member to the next, as the one that binds comes first. Outside metals each face has its own zero, its vacuum level, so a change of binding energy between faces includes that of their potentials, and spectra wouldn't show it as it stands. Members can differ in their site and coverage, and their own records have the known errors."], "members": [{"member": "SiH4", "note": "2p3/2 of Si in SiH2, bonded to 2 H, and to O and Ir of the surface; counted from free SiH4's Si bonded to 4 H; its sort is unchecked against measurements", "r²SCAN": -1.36, "RPBE": -1.56, "PBEsol": -1.33}, {"member": "PH3", "note": "2p3/2 of P in HP, bonded to H, and to O and 2 Ir of the surface; counted from free PH3's P bonded to 3 H; its sort is unchecked against measurements", "r²SCAN": -0.59, "RPBE": -0.83, "PBEsol": -0.57}, {"member": "HCl", "note": "2p3/2 of Cl, bonded to Ir of the surface; counted from free HCl's Cl bonded to H", "r²SCAN": -4.86, "RPBE": -4.94, "PBEsol": -4.64}], "agreement": {"margin": 0.1, "all methods": {"on_each_member's_sign": {"agree": 3, "disagree": 0}, "on_each_pair's_order": {"agree": 3, "disagree": 0}}, "RPBE against r²SCAN": {"on_each_member's_sign": {"agree": 3, "disagree": 0}, "on_each_pair's_order": {"agree": 3, "disagree": 0}, "mean_difference": -0.173, "mean_absolute_difference_as_percent_of_the_mean_size": 7.6, "mean_absolute_difference_in_changes_between_members_as_percent_of_their_mean_size": 3.7}, "PBEsol against r²SCAN": {"on_each_member's_sign": {"agree": 3, "disagree": 0}, "on_each_pair's_order": {"agree": 3, "disagree": 0}, "mean_difference": 0.09, "mean_absolute_difference_as_percent_of_the_mean_size": 4.0, "mean_absolute_difference_in_changes_between_members_as_percent_of_their_mean_size": 4.7}}}, {"quantity": "shift from the substrate's own line, of a surface atom that the species has changed, in eV", "methods_and_checks": ["Plane-wave PAW DFT in VASP 6.6.1, as the difference of total energies with and without a core hole, corrected on a surface for the hole's periodic images. Each functional takes the same structure, which r²SCAN+rVV10 in our DFT code relaxed, mostly from a learned potential's proposal. Each element's binding energies are tied to one measured line, so the functionals' agreement on their size shows little, and it's their changes between members that test them. The runs have a frozen core, and on our test molecules r²SCAN's 2p shifts of Al, Si, P and S were on average 6 to 7% larger than all-electron PySCF's, by up to 0.6 eV, and some metals' were off by as large a share or more. A small shift whose initial- and final-state parts nearly cancel can be off by a larger one. A member with unlike atoms of an element gives the sort that its note names. Unless the quantity names an element, that atom can be of another element from one member to the next, as the one that binds comes first. Outside metals each face has its own zero, its vacuum level, so a change of binding energy between faces includes that of their potentials, and spectra wouldn't show it as it stands. Members can differ in their site and coverage, and their own records have the known errors."], "members": [{"member": "SiH4", "note": "4f7/2 of surface Ir bonded to H and 9 Ir, and to Si of the species; its sort is unchecked against measurements", "r²SCAN": -0.09, "RPBE": -0.1, "PBEsol": -0.14}, {"member": "PH3", "note": "4f7/2 of surface Ir bonded to 9 Ir, and to P of the species; its sort is unchecked against measurements", "r²SCAN": -0.27, "RPBE": -0.28, "PBEsol": -0.29}, {"member": "HCl", "note": "4f7/2 of surface Ir bonded to 9 Ir, and to Cl of the species", "r²SCAN": -0.23, "RPBE": -0.22, "PBEsol": -0.2}], "agreement": {"margin": 0.1, "all methods": {"on_each_member's_sign": {"agree": 2, "disagree": 0, "too_close_to_tell": 1}, "on_each_pair's_order": {"agree": 1, "disagree": 0, "too_close_to_tell": 2}}, "RPBE against r²SCAN": {"on_each_member's_sign": {"agree": 2, "disagree": 0, "too_close_to_tell": 1}, "on_each_pair's_order": {"agree": 2, "disagree": 0, "too_close_to_tell": 1}, "mean_difference": -0.00333, "mean_absolute_difference_as_percent_of_the_mean_size": 5.1, "mean_absolute_difference_in_changes_between_members_as_percent_of_their_mean_size": 11.1}, "PBEsol against r²SCAN": {"on_each_member's_sign": {"agree": 2, "disagree": 0, "too_close_to_tell": 1}, "on_each_pair's_order": {"agree": 1, "disagree": 0, "too_close_to_tell": 2}, "mean_difference": -0.0133, "mean_absolute_difference_as_percent_of_the_mean_size": 16.9, "mean_absolute_difference_in_changes_between_members_as_percent_of_their_mean_size": 44.4}}}]}